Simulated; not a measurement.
{"material": "amorphous Nb₅₀La₃₅Hf₁₅ oxide", "nominal_atomic_percent": {"Hf": 4.88, "La": 11.38, "Nb": 16.26, "O": 67.48}, "how_its_cells_were_made": "The learned potential PET-MAD-S 1.6 cooled 6 melts of about 102 atoms (starting temperature 3800 to 4300 K) at 83 to 94 K/ps, with its pressure corrected to DFT's, to 45% of their starting temperature, and then to 300 K in a few ps. VASP, in r²SCAN+rVV10 without spin, then relaxed each glass's atoms and volume at 0 K. Springs kept the hot anions from pairing. So fast a quench leaves more disorder than a real glass has, and the composition may really crystallise or unmix.", "cell": "Number 5 of 6. One cell's values scatter about the glass's.", "atoms_in_the_cell": {"Hf": 5, "La": 12, "Nb": 16, "O": 68}, "structure": {"method": "A learned potential's quench, last relaxed in r²SCAN+rVV10 by our DFT code.", "cubic_cell_side_angstrom": 11.28, "positions_angstrom": {"Hf": [[3.86, 0.9, 4.82], [4.84, 2.21, 9.94], [0.88, 10.2, 6.19], [3.85, 8.24, 1.21], [8.71, 10.11, 9.88]], "La": [[0.75, 4.47, 8.04], [6.53, 5.04, 0.53], [9.9, 1.44, 7.22], [7.15, 2.82, 4.32], [7.85, 9.23, 2.15], [1.17, 9.96, 10.52], [1.65, 4.5, 0.82], [4.51, 3.76, 6.71], [0.63, 6.94, 3.74], [6.4, 0.04, 7.16], [0.91, 2.9, 4.4], [6.65, 7.35, 8.1]], "Nb": [[7.55, 3.97, 8.42], [10.02, 7.05, 0.89], [3.78, 6.03, 10.07], [10.46, 7.39, 9.04], [4.8, 8.64, 4.37], [9.34, 5.46, 5.64], [3.29, 1.5, 1.62], [9.52, 0.52, 3.92], [10.3, 2.03, 10.54], [1.92, 1.23, 8.11], [5.46, 10.27, 10.72], [3.22, 7.21, 6.65], [1.33, 10.3, 2.72], [7.12, 1.51, 1.05], [8.88, 8.63, 5.72], [4.04, 5.37, 3.29]], "O": [[8.94, 9.8, 4.22], [3.77, 9.39, 10.73], [0.76, 2.54, 6.78], [8.17, 6.87, 6.41], [3.37, 2.51, 8.36], [2.01, 8.57, 6.73], [5.19, 6.88, 11.11], [4.79, 10.34, 5.25], [7.38, 9.3, 6.62], [2.17, 5.03, 9.78], [5.24, 0.78, 0.46], [5.5, 1.74, 5.74], [3.05, 2.68, 5.19], [2.49, 0.27, 9.53], [10.22, 8.29, 2.22], [8.83, 1.81, 0.51], [7.64, 5.38, 9.62], [7.53, 10.8, 0.12], [7.81, 0.54, 2.71], [8.2, 6.81, 1.09], [2.52, 0.23, 6.48], [6.55, 8.5, 3.92], [6.44, 5.03, 7.3], [0.52, 2.2, 9.23], [10.9, 11.06, 2.55], [11.16, 5.84, 1.8], [4.05, 7.05, 8.49], [10.09, 8.66, 10.87], [2.2, 0.42, 3.68], [2.03, 2.64, 2.28], [4.62, 1.4, 2.99], [9.81, 2.3, 3.68], [2.15, 5.09, 3.3], [5.66, 9.29, 1.13], [0.81, 8.2, 9.04], [8.33, 4.81, 4.31], [2.6, 5.44, 6.8], [4.83, 4.49, 9.91], [2.24, 0.02, 1.11], [10.98, 0.37, 5.23], [8.84, 8.36, 8.74], [10.37, 0.07, 10.43], [3.25, 7.13, 4.69], [6.6, 2.77, 10.82], [10.46, 6.16, 7.61], [6.89, 3.07, 2.07], [5.18, 4.56, 4.5], [0.39, 11.15, 7.89], [1.67, 8.83, 1.49], [10.61, 6.11, 10.42], [9.18, 2.91, 9.26], [8.32, 0.95, 5.48], [1.01, 9.28, 4.29], [5.0, 7.84, 6.26], [11.14, 4.93, 5.24], [6.6, 9.38, 9.5], [8.41, 0.09, 8.43], [11.14, 3.08, 0.44], [5.2, 0.32, 9.25], [10.39, 9.18, 6.61], [3.37, 2.54, 0.04], [4.36, 4.54, 1.7], [6.24, 2.6, 8.25], [9.83, 7.17, 4.7], [2.77, 6.67, 0.39], [4.77, 7.03, 2.66], [3.64, 9.35, 3.01], [8.83, 3.87, 6.88]]}}, "density": {"method": "The volume that VASP's r²SCAN+rVV10 gave after the learned potential's quench.", "known_error": "It was 4% from the measured density (root mean square) in 45 oxide glasses and dense films.", "g_per_cm3": 5.94}, "thermal_conductivity": {"method": "Calculated by the harmonic theory of Allen and Feldman, in r²SCAN+rVV10 without spin, by our plane-wave PAW DFT code. That relaxed the cell's atoms again at its volume, to 0.003 eV/Å, and found its force constants by perturbation theory, at 500 eV and Γ. They were interpolated to 4×4×4 wavevectors, with the long-ranged forces of the Born charges. A mode's diffusivity sums its couplings to the others by the heat flux, and we gave that sum's delta function a Gaussian's standard deviation of 0.99 meV, which is four spacings of the lower half of the modes. The modes have Bose–Einstein statistics, and the structure is frozen at every temperature. Anharmonicity, the long free paths of sound waves, any electrons' heat and a film's interfaces are left out.", "known_error": "It usually reads low, and it failed its check on films. For about 55 bulk oxide glasses at room temperature, it gave a median 0.8 of the measured value, and 0.65 to 1.1 for eight in ten. About a quarter of those were measured as diffusivities, which we multiplied by our own heat capacities. For 19 oxide and nitride films the median was 0.8 too, but that range was 0.5 to 1.6, and it predicted the changes between one laboratory's films no better than assuming none. In–Zn and In–Ga–Zn oxides read 0.45 to 0.75, and no oxide of Hf or Zr could be checked. Other temperatures are nearly unchecked, and the cold values can be much lower still, as Si₃N₄'s was at 100 K.", "at_300_k_w_per_m_k": 0.731, "along_x_y_and_z_at_300_k_w_per_m_k": [0.713, 0.724, 0.756], "by_temperature_w_per_m_k": {"100 K": 0.392, "150 K": 0.521, "200 K": 0.615, "250 K": 0.682, "300 K": 0.731, "400 K": 0.793, "500 K": 0.828, "600 K": 0.849}}, "dielectric_response": {"method": "Perturbation theory in r²SCAN+rVV10 by our DFT code, on a shifted 2×2×2 mesh, with the ions' part from the harmonic modes at Γ. One soft mode can dominate that part in a cell.", "known_error": "These weren't themselves checked against measurements. In 356 oxide cells both constants were a median 2% above those of a method in VASP, whose static constant erred by about 25% against measured oxides. That one was 1.6 to 1.8 times too high for five of nine films with much La or Zr, and only 0.4 to 0.6 of the four highest measured constants, those of Nb₂O₅, SrTa₂O₆, LaLuO₃ and a bismuth borate.", "electronic_dielectric_constant": 4.4, "static_dielectric_constant": 23.5, "mean_born_charges_e": {"Hf": 5.24, "La": 4.44, "Nb": 5.59, "O": -2.48}}, "run_times": ["r²SCAN+rVV10 relaxation, perturbation theory with a field and Allen–Feldman sums in our DFT code (101 atoms): 752 s on 16 vCPUs (AMD EPYC)."]}